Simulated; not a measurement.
{"formula": "Pd3Pt2Au", "space_group": "P4/mmm", "property": "optical response and colour of a metal", "method": {"name": "r²SCAN", "program": "dft", "known_error": "In our tests on 21 metals, its reflectance near 633 nm missed the measured one by 4 percentage points in the median, but by 19 to 28 in copper, TiN and AuAl₂, and in an earlier test by 38 in VN."}, "notes": ["The spectrum is that of independent particles, without local fields or spin–orbit coupling. The free electrons' damping isn't calculated, but taken as 0.1 eV. The transitions between bands are smeared by 0.1 eV, and their lifetimes, which would smooth peaks and dips, are left out.", "A reflectance is a flat surface's at normal incidence, and the colour is that of its mirror reflection in daylight. They and ε are means over polarisations. The film is free-standing and has that mean ε, and the sunlight is AM1.5G. The sphere is far smaller than the wavelength, and a value for a range is a mean over photon energy.", "These are the figures of the magnetic order that is given, and can change much with that order. The plasma energy and colour can be far off if the moments are false.", "The lowest plasmon is taken as the first energy at which ε₁ rises through zero with an ε₂ under 2, or under 5 if that zero is sharp."], "caution": "The crystal's structure or ground state is in some doubt; see the notes after the results.", "structure": {"cell": {"a": 2.793, "c": 11.875}, "sites": [["Pd", "1a", 0, 0, 0], ["Pd", "2g", 0, 0, 0.3269], ["Pt", "2h", 0.5, 0.5, 0.1629], ["Au", "1d", 0.5, 0.5, 0.5]], "relaxed_in": "r²SCAN", "starting_structure": "a calculated one from the Alexandria database"}, "values": {"unscreened_plasma_energy_of_free_electrons_eV": 6.0, "least_unscreened_plasma_energy_over_polarisations_eV": 5.39, "polarisation_of_plasmon_and_onset": "across c", "lowest_plasmon_eV": null, "interband_onset_eV": null, "reflectance_percent": {"450 nm": 66, "550 nm": 70, "633 nm": 74, "650 nm": 74}, "permittivity_at_633_nm": {"ε1": -18, "ε2": 19}, "interband_ε2": {"0.5 eV": 131, "0.75 eV": 72, "1 eV": 47, "1.25 eV": 35, "1.5 eV": 28, "2 eV": 18, "3 eV": 11, "5 eV": 4.4}, "plasmonic_quality_−ε1/ε2_at_633_nm": 0.91, "colour_CIELAB": {"L*": 87, "a*": 1, "b*": 4, "C*": 4}, "sunlight_absorbed_by_an_opaque_piece_percent": 24, "daylight_through_a_10_nm_film_percent": 22, "width_of_hyperbolic_range_eV": 0.0, "absorption_of_a_small_sphere_in_water_um2_per_um3": {"400 to 700 nm": 15, "700 to 1350 nm": 2.7}, "mean_interband_ε2_from_800_to_2500_nm": 56}, "ground_state": {"method": "r²SCAN", "program": "dft", "energy_above_hull_meV_per_atom": 18, "magnetic_order": "ferromagnetic", "kind_of_order_is_decided_in_this_method": false}, "notes_on_the_results": {"notes": ["The free electrons' plasma energy is 6.00 eV (6.3 across c and 5.4 along c). The plasmon is given for light polarised across c, where the crystal conducts best. That polarisation's ε₁ first rises through zero at 7.57 eV, but with an ε₂ of 2.9 that is too damped to count as a plasmon. With such a loss a zero counts only if its width is under a fifth of its energy, and this one's width is 6.69 eV. That polarisation has no plasmon up to 24 eV.", "For light polarised across c, the ε₂ of the transitions between bands is already over 1 at 0.3 eV, the lowest energy that is looked at, so no onset is given.", "The absorption of a small sphere of it in water has no strong, clear peak between 0.5 and 5 eV, but rises to 113 μm² per μm³ by 5 eV. The sphere's plasmon needs ε₁ near −3.5 and a small ε₂.", "From 6.88 eV to 7.57 eV, ε₁ is negative for one polarisation and positive for another. But to count as hyperbolic it has to be larger in size than ε₂ in both, and no such range is 0.05 eV wide. Within that stretch it comes nearest at 7.30 eV, where ε is −0.15 + 3.2i across c and 0.14 + 3.0i along c.", "The remaining notes are on the crystal's structure and ground state.", "The magnetic order is undecided, since the lowest states are too close to rank with confidence. DFT often gives a metal weak moments that the real one lacks, so this one's may not be real.", "The moments vanish in a run with spin–orbit coupling, so the magnetic order that is given may exist only without it."]}, "run_times": {"this_property": ["r²SCAN single point with independent-particle optics (6 atoms, 1,296 k-points, 324-point k-mesh for the optics, 112 bands, k·p interpolation between the k-points, spin-polarised): 3.0 min on 4 vCPUs (AMD EPYC)."]}}